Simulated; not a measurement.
{"formula": "Hf2NbGe6", "space_group": "C222", "property": "plasma frequency and Fermi velocity", "method": {"name": "r²SCAN", "program": "The DFT code and BoltzTraP2 26.3.1", "known_error": "In our tests on 28 metals, its plasma frequencies missed the measured ones by 13% in the median and were mostly too high, most of all in the magnets Fe and FeSn, at 1.7 and 2.6 times the measured."}, "notes": ["BoltzTraP2 interpolated the bands from 240 irreducible k-points. The sums over the Fermi surface are at 300 K, without spin–orbit coupling. The plasma frequency is Drude's, unscreened. All electrons are taken to have one mean free path λ, which isn't calculated. Correlations that make electrons heavier are left out."], "values": {"plasma_frequency_eV": 4.52, "rms_fermi_velocity_1e5_m_per_s": 7.02, "resistivity_times_mean_free_path_1e-16_ohm_m2": 17.8, "lowest_plasma_frequency_eV": 4.28, "highest_plasma_frequency_eV": 4.66, "resistivity_times_mean_free_path_along_best_axis_1e-16_ohm_m2": 16.4, "resistivity_times_mean_free_path_along_worst_axis_1e-16_ohm_m2": 20.4}, "structure": {"cell": {"a": 5.046, "b": 8.781, "c": 6.929}, "sites": [["Hf", "4k", 0.25, 0.25, 0.6655], ["Nb", "2a", 0, 0, 0], ["Ge", "4g", 0, 0.3339, 0], ["Ge", "8l", 0.2443, 0.4197, 0.3294]], "relaxed_in": "r²SCAN", "starting_structure": "a calculated one from the Alexandria database"}, "ground_state": {"method": "r²SCAN", "program": "dft", "energy_above_hull_meV_per_atom": 50, "magnetic_order": "none"}, "notes_on_the_results": {"notes": ["The plasma frequency is 4.66 eV along b, 4.61 along a and 4.28 along c, with a root mean square of 4.52. On their own k-mesh, these sums have 0.27 states per eV and atom at the Fermi level.", "The resistivity times λ is 16.4 × 10⁻¹⁶ Ω m² along a, 17.1 along b and 20.4 along c, with a harmonic mean of 17.8."]}, "run_times": {"this_property": ["r²SCAN single point with band energies (9 atoms, 320 k-points, bands at 90 k-points): 33 s on 4 vCPUs (AMD EPYC).", "r²SCAN single point with band energies, 2 runs (9 atoms, 320 k-points): 23 s (bands at 240 k-points) and 26 s (bands at 320 k-points) on 16 vCPUs (AMD EPYC).", "BoltzTraP2, band interpolation and Boltzmann transport, 2 runs (9 atoms, 4 bands): 7 s (90 irreducible k-points) and 8 s (240 irreducible k-points) on 4 vCPUs (Intel Xeon).", "Together these used 16 vCPU-minutes."]}}